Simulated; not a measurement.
{"what": "Modifying a surface, as before an etch: O replaced by 2 F, on bare hexagonal La₂O₃(0001)", "coverage": "9 exchanges in the cell, which is 7.5 per nm², or 1 for each (1×1) cell of the unreconstructed face", "series": "The coverage changes, through 1, 2, 4, 7 and 9 in the cell.", "method": "Plane-wave PAW DFT in our DFT code, with a smooth cutoff centred on 570 eV, a Γ-centred 2×2 mesh, a dipole correction, and Gaussian smearing of 0.02 eV, extrapolated to zero. Slabs and gases were relaxed in r²SCAN+rVV10. RPBE, rev-vdW-DF2 and HSE06 are single points on the r²SCAN+rVV10 structures and lattice, and of those only rev-vdW-DF2 has dispersion. The cell keeps the untreated lattice, so a modified layer can be strained. Energies have no zero-point, thermal or spin–orbit terms, and none is a barrier. Each slab's energy had a search for lower electronic states, spin-polarised ones included (a lighter one in HSE06). Each gas is the lowest of a few shapes, in each functional's own lowest spin, which needn't be the measured ground state.", "starting_surface": "La₃₆O₅₄, over 120.3 Å². The slab was cut from the bulk crystal, with 2 layers of five planes, of which the lowest is held. Its back is bare and relaxed.", "search": "Basin hopping with short anneals, on the learned potentials PET-MAD-XS and PET-MAD-S (1.6), which have no spin, tried 35,472 structures, with the added atoms on the surface, in its bonds and beneath it. From the lowest, 200 more were tried on another learned potential. The lowest structures from other starting surfaces, at a neighbouring coverage (after a further search) and with other added elements were also tried here, first on a learned potential. The surface's own atoms could move, but none was added or lost beyond the exchange, which fixes only the net composition. A structure didn't count if a molecule had come off, if two like added atoms had bonded, if one lay among the held atoms, or if it stood over 6 Å above the starting top. DFT calculated 16 of them and relaxed 12, with PET-MAD-S choosing the optimiser's steps. The lowest in this cell needn't be the real surface's form, nor one that it can reach.", "known_errors": "This surface's values haven't been checked against measurements. On elemental metals, r²SCAN+rVV10 overbound 14 measured adatoms by a mean 12% of their bonds (0.41 eV), and RPBE erred by 5%. Against nine measured enthalpies of reactions among main-group gases, the bare electronic energies were off by a mean 2% (0.16 eV) in r²SCAN+rVV10, 8% in RPBE, 5% in rev-vdW-DF2 and 2% in HSE06. Against four of tungsten's fluorides, which also lack spin–orbit coupling, r²SCAN+rVV10 overbound by a mean 7% (0.9 eV). Removal energies haven't been checked against measurements, and aren't etch rates. They can jump by several eV between coverages, with how well the hole heals. Of about 1,600 whose remaining atoms another calculation also reached, a fifth were over 10% lower with the rest in its lowest known form. RPBE's removal energies can be far below the others'. In one test each on Si, TiN and HfO₂, relaxing the slabs in RPBE at its own volume raised them by 1, 5 and 19% (up to 0.65 eV), which closed under a fifth of that difference. A second search, twice as hard and from another seed, ended over 0.05 eV a cell above or below the first in 3 of 78 plain overlayers, and in 33 of 76 rebuilt layers. Those 33 differed by a median 3% of the mean reaction energy (0.04 eV), and four by over 10%. On the same structures and one k-point, VASP differed from our DFT code by a mean 0.7% in both 173 reaction energies (0.01 eV) and 100 removal energies (0.03 eV). Lower structures can still have been missed. A rebuilt layer's shift of levels depends on the structure that its search ended in, which all the methods share. In 76 such layers a second search moved it by a mean 22% (0.24 eV) in r²SCAN+rVV10, and by up to 2 eV, with a change of sign. It moved 78 plain overlayers' shifts by a mean 4%, and seven of those by 0.05 to 0.5 eV.", "lowest_structure_in_r²SCAN+rVV10": "Back bonds broken in the cell, besides those of the atoms that were exchanged: 12. Added atoms that lie beneath a neighbour: 9. Atoms other than H, N, O, S and halogens that lie over 1.2 Å from the starting places that they best match: 9 La (up to 2.3 Å). With so many moved, another matching of the atoms could give far fewer broken and new bonds. New bonds among the surface's own atoms: 12 La–O.", "reaction_energies_eV (negative is downhill)": [{"reaction": "O(surface) + 2 HF(g) → 2 F(surface) + H₂O(g)", "mean_from_the_starting_surface": {"r²SCAN+rVV10": -3.46, "RPBE": -2.86, "rev-vdW-DF2": -3.15, "HSE06": -3.3}, "methods_on_its_sign": "they agree", "mean_from_7_to_9_in_the_cell": {"r²SCAN+rVV10": -3.68, "RPBE": -2.77, "rev-vdW-DF2": -3.29, "HSE06": -3.31}}, {"reaction": "O(surface) + F₂(g) → 2 F(surface) + 1/2 O₂(g)", "mean_from_the_starting_surface": {"r²SCAN+rVV10": -6.6, "RPBE": -5.9, "rev-vdW-DF2": -6.15, "HSE06": -6.5}, "methods_on_its_sign": "they agree"}], "taking_off_an_atom": {"about": "The energy to take one atom of the surface into the gas, alone or with ligands from within 5 Å. PET-MAD-S ranked up to 12 unlike atoms that have enough within that reach, mostly with only their own and the nearest others, and DFT relaxed what the easiest of those left behind. That had no further search, so each value is an upper bound on its reaction's energy in this cell. A lone atom was taken from a modified site. Bonds and moves are net changes, since a like atom can drop into the hole. Only these products were tried.", "from_this_surface": [{"leaves_as": "LaF₃(g)", "its_unpaired_electrons_in_r²SCAN+rVV10": 0, "energy_eV": {"r²SCAN+rVV10": 8.26, "RPBE": 5.49, "rev-vdW-DF2": 7.45, "HSE06": 7.04}, "methods_on_the_sign": "they agree", "bonds_cut": {"La–O": 3, "La–F": 8}, "its_ligands": "It had 3 of its 3 ligands already.", "atoms_tried": 1, "largest_move_of_the_rest_Å": 0.44}]}, "the_modified_layer": {"about": "All in r²SCAN+rVV10, as means over each group. For the surface's own atoms, two numbers are the values before and after the modification. Bonds are judged by distance. A back bond joins two of the starting surface's atoms, other than H and terminal groups, and counts as broken once it's 25% longer or another atom has gone into it. ICOHP (more negative for a stronger covalent bond, and not a bond energy) and the bond order ICOBI come from our DFT code's own, still provisional projection, and compare only between bonds of the same elements. Bader's charges are left out where their basins are in doubt. Löwdin's depend on the projection, and show only trends.", "added_atoms": [{"atoms": "9 F, bonded to 4 La, with at least one of those over 0.6 Å above it", "height_over_those_Å": 0.2, "Bader_charge_e": -0.83, "Löwdin_charge_e": -0.4, "F–La": {"length_Å": 2.484, "range_Å": [2.41, 2.51], "ICOHP_eV": -2.35, "ICOBI": 0.25}}, {"atoms": "9 F, bonded to 3 La", "height_over_those_Å": 1.13, "Bader_charge_e": -0.83, "Löwdin_charge_e": -0.5, "F–La": {"length_Å": 2.536, "ICOHP_eV": -2.4, "ICOBI": 0.27}}], "lowest_and_highest_added_atom_over_the_starting_top_Å": [-2.51, 1.04], "mean_distance_to_the_nearest_like_added_atom_Å": {"F": 3.93}, "the_surface's_atoms": [{"atoms": "9 La, bonded to 3 F of the added atoms", "rise_Å": 0.01, "Bader_charge_e": [2.08, 2.18], "change_of_Löwdin_charge_e": 0.08, "back_bonds_an_atom": {"before": 7.0, "kept": 4.3, "broken": 0.7, "lost_in_the_exchange": 2.0, "new": {"O": 0.7}}, "kept_back_bonds": {"to": "O", "length_Å": [2.407, 2.416], "ICOHP_eV": [-3.7, -3.67], "ICOBI": [0.512, 0.506]}}, {"atoms": "9 La, bonded to 4 F of the added atoms", "rise_Å": 0.51, "Bader_charge_e": [2.09, 2.22], "change_of_Löwdin_charge_e": 0.11, "back_bonds_an_atom": {"before": 6.0, "kept": 2.3, "broken": 0.7, "lost_in_the_exchange": 3.0, "new": {"O": 0.7}}, "kept_back_bonds": {"to": "O", "length_Å": [2.4, 2.379], "ICOHP_eV": [-4.19, -4.11], "ICOBI": [0.627, 0.6]}}], "broken_back_bonds_in_the_cell": 12}, "levels_eV": {"about": "The edges are the highest filled and lowest empty levels on the mesh, from the vacuum over the top face. The whole slab's are often states of its untreated back, so the upper half's take only levels with a third or more of their weight above about the starting slab's middle, and can jump by 1 eV or more as a level crosses that share. They are a thin slab's, which may be surface states, and aren't the bulk's ionisation energy or electron affinity.", "edges": {"r²SCAN+rVV10": {"before": {"whole_slab": [-5.77, -1.34], "upper_half": [-5.77, -1.35]}, "after": {"whole_slab": [-5.6, -1.07], "upper_half": [-6.14, -1.07]}}, "HSE06": {"before": {"whole_slab": [-6.39, -1.05], "upper_half": [-6.39, -1.05]}, "after": {"whole_slab": [-6.22, -0.87], "upper_half": [-6.25, -0.87]}}}, "rise_of_the_vacuum_level_over_the_held_atoms'_potential": {"r²SCAN+rVV10": -0.22, "RPBE": -0.11, "rev-vdW-DF2": -0.21, "HSE06": -0.24}}, "other_structures": {"others_that_r²SCAN+rVV10_relaxed_to_within_0.01_to_0.2_eV_a_cell": 2, "some_with_other_sites_or_bonds (which needn't be the next lowest)": [{"r²SCAN+rVV10_energy_above_this_one_eV_a_cell": 0.33, "added_atoms": "10 F bonded to 4 La, with at least one of those over 0.6 Å above it; 8 F bonded to 3 La. Broken bonds of the surface's own: 12. New ones: 11."}]}, "structure": {"about": "Relaxed in r²SCAN+rVV10, in Cartesian Å, and without its 45 deepest atoms.", "cell": [[11.786, 0.0, 0.0], [-5.893, 10.207, 0.0], [0.0, 0.0, 30.0]], "added": ["F 5.89 7.94 13.31", "F 7.85 4.53 13.31", "F -1.97 7.94 13.31", "F 1.96 1.13 13.31", "F 9.82 1.13 13.31", "F 1.96 7.94 13.31", "F 5.89 1.13 13.31", "F 3.92 4.53 13.31", "F 0.00 4.53 13.31", "F 7.85 6.80 9.77", "F 5.89 10.20 9.77", "F -1.97 10.20 9.77", "F 9.82 3.40 9.77", "F 0.00 6.80 9.77", "F 1.96 10.20 9.77", "F 1.96 3.40 9.77", "F 5.89 3.40 9.77", "F 3.92 6.80 9.77"], "others": ["La 7.85 6.80 12.18", "La 5.89 10.20 12.18", "La 9.82 3.40 12.18", "La -1.97 10.20 12.18", "La 1.96 3.40 12.18", "La 5.89 3.40 12.18", "La 0.00 6.80 12.18", "La 3.92 6.80 12.18", "La 1.96 10.20 12.18", "O -3.93 9.07 11.46", "O -1.97 5.67 11.46", "O 5.89 5.67 11.46", "O 3.92 9.07 11.46", "O 0.00 2.27 11.46", "O 0.00 9.07 11.46", "O 3.92 2.27 11.46", "O 1.96 5.67 11.46", "O 7.85 2.27 11.46", "La 7.85 2.27 8.70", "La 3.92 2.27 8.70", "La 0.00 9.07 8.70", "La 1.96 5.67 8.70", "La 3.92 9.07 8.70", "La -1.97 5.67 8.70", "La 0.00 2.27 8.70", "La 5.89 5.67 8.70", "La -3.93 9.07 8.70", "O 5.89 1.13 8.03", "O 3.92 4.53 8.03", "O 7.85 4.53 8.03", "O 0.00 4.53 8.03", "O 1.96 7.94 8.03", "O 9.82 1.13 8.03", "O 1.96 1.13 8.03", "O -1.97 7.94 8.03", "O 5.89 7.94 8.03"]}, "run_times": ["r²SCAN+rVV10 relaxation of the starting surface in our DFT code, with other functionals' single points (90 atoms): 2,592 s on 16 vCPUs (Intel Xeon).", "r²SCAN+rVV10 relaxations of a gas in our DFT code, with other functionals' single points, 5 runs (2 to 4 atoms): 143 to 1,851 s each on 8 vCPUs (AMD EPYC, Intel Xeon).", "relaxations with the treatment undone, on the learned potential PET-MAD-S (1.6): 156 s on 16 vCPUs (AMD EPYC 9755).", "HSE06 single points in our DFT code, from r²SCAN+rVV10's states, 2 runs (90 to 99 atoms): 48 to 70 s each on one H100.", "basin hopping on the learned potentials PET-MAD-XS and PET-MAD-S (1.6), 3 runs (99 atoms): 2,076 to 6,000 s each on 16 vCPUs (AMD EPYC, Intel Xeon).", "random changes to structures, with no calculation: 7 s on 4 vCPUs (Intel Xeon).", "relaxations with a learned potential, and not DFT, 3 runs (99 atoms): 2 to 13 s each on one shared H100.", "r²SCAN+rVV10 relaxations of a coverage's candidates in our DFT code, with other functionals' single points (99 atoms): 2,383 s on 16 vCPUs (AMD EPYC).", "r²SCAN+rVV10 relaxations of the surfaces that products leave behind, in our DFT code, with other functionals' single points (95 atoms): 585 s on 16 vCPUs (AMD EPYC)."]}